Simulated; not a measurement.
{"formula": "BaLaMg2", "space_group": "P4/mmm", "property": "relaxed structure and formation energy", "method": {"name": "r²SCAN", "program": "dft", "known_error": "On alloys and other crystals with few anions or none in our tests, it missed measured formation enthalpies by 0.05 eV per atom and volumes by 1.5% on average. Its competing phases and elements may have used any of our builds. Put on one zero, their energies agreed within 0.13 meV per atom in nine of ten, but about one magnetic run in fifty ended in another state."}, "notes": ["A learned potential took the relaxation's first steps, and DFT finished it. No distortion of lower symmetry was looked for, except any that an order of spins or orbitals brings, so the crystal may be unstable against one.", "The hull is built from a list of measured and predicted phases of these elements, in the same method. Most of those were relaxed by a learned potential and then loosely by DFT, which in a few left the potential's cell as it was.", "The states at the Fermi level are averaged over about 0.1 eV.", "The formation energy is relative to bcc Ba, double hcp La and hcp Mg."], "caution": "Some of these results are doubtful; see the notes after them.", "values": {"formation_energy_eV_per_atom": -0.074, "energy_above_hull_meV_per_atom": 39, "cohesive_energy_eV_per_atom": 2.42, "band_gap_eV": 0.0, "states_at_fermi_level_per_eV_per_atom": 0.81, "unenhanced_sommerfeld_coefficient_mJ_per_K2_per_mol_of_atoms": 1.91, "density_g_per_cm3": 3.69, "volume_Å3_per_atom": 36.52, "magnetic_order": "ferromagnetic", "kind_of_order_is_decided_in_this_method": false, "net_moment_μB_per_formula_unit": 0.23, "dimensions_of_bonding": 3, "is_polar": false, "nearest_neighbours_Å": {"La–Mg": 3.45, "Ba–Mg": 3.81}, "neighbours": {"Ba": "8 Mg at 3.81 Å, 4 Ba at 4.17 Å and 2 La at 4.20 Å", "La": "8 Mg at 3.45 Å, 4 La at 4.17 Å and 2 Ba at 4.20 Å", "Mg": "4 La at 3.45 Å, 1 Mg at 3.58 Å and 4 Ba at 3.81 Å"}, "lowest_mixture_of_other_formulas": [{"formula": "LaMg2", "space_group": "Fd-3m", "share_of_atoms": 0.75, "formation_energy_eV_per_atom": -0.15, "structure_is_from": "the Materials Project"}, {"formula": "Ba", "share_of_atoms": 0.25}], "energy_above_that_mixture_meV_per_atom": 39}, "structure": {"cell": {"a": 4.169, "c": 8.406}, "sites": [["Ba", "1a", 0, 0, 0], ["La", "1b", 0, 0, 0.5], ["Mg", "2h", 0.5, 0.5, 0.2869]], "relaxed_in": "r²SCAN", "before_relaxation": {"source": "a calculated one from the Alexandria database", "space_group": "P4/mmm", "cell": {"a": 4.149, "c": 8.351}, "sites": [["Ba", "1a", 0, 0, 0], ["La", "1b", 0, 0, 0.5], ["Mg", "2h", 0.5, 0.5, 0.286]]}}, "notes_on_the_results": {"notes": ["Learned potentials relaxed some other structures of this formula and put them higher, and DFT didn't calculate them. The nearest is in space group Fm-3m, and is estimated to lie about 65 meV per atom higher.", "The relaxed crystal is itself among the listed phases, one from Alexandria.", "The magnetic order is undecided, since the lowest states are too close to rank with confidence. DFT often gives a metal weak moments that the real one lacks, so this one's may not be real."]}, "run_times": {"relaxation_and_ground_state": ["The learned potential PET-MAD, first guess at the structure, which DFT may not use (4 atoms): 15 s on 4 vCPUs (AMD EPYC).", "r²SCAN single point, 10 runs: from 5 s (4 atoms, 216 k-points, light settings) to 24 s (8 atoms, 144 k-points, spin-polarised, light settings) on 4 vCPUs (AMD EPYC), summing to 2.3 min.", "r²SCAN relaxation (4 atoms, 294 k-points, spin-polarised, 6 steps): 47 s on 4 vCPUs (AMD EPYC).", "r²SCAN relaxation, 2 runs (4 atoms, 1,440 k-points, 5 steps): 16 s and 41 s (spin-polarised) on 16 vCPUs (AMD EPYC).", "r²SCAN single point with band energies (4 atoms, 1,440 k-points, bands at 160 k-points, spin-polarised): 22 s on 16 vCPUs (AMD EPYC).", "Together these used 35 vCPU-minutes."]}}